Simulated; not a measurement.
{"formula": "LiInMo3O8", "space_group": "P3m1", "property": "point defect", "of": {"defect": "In on Li's site"}, "method": {"name": "HSE06 supercell at one k-point, with the atoms held where r²SCAN left them after a search in PBEsol, and corrected for its size", "program": "VASP 6.6.1, with our DFT code for the band gap and the permittivities, and pydefect 0.10.1 for the correction"}, "notes": ["Charges from +2 to 0 were calculated, in a supercell of 78 atoms whose images lie 9.9 Å apart. There, at one mean-value k-point, away from Γ, VASP relaxed eleven defect structures with PBEsol, and then, with r²SCAN, the best at each charge that the defect held. A relaxation stops, often at its first step in the second functional, once it is predicted to gain under 4 meV more in the first or 8 meV in the second, and that gain is counted. One that runs out of steps may have up to 50 meV left. The size correction (after Kumagai and Oba) uses a static permittivity of 8.5 to 16.1 by axis.", "Only the nearest neighbours are listed, so longer bonds may be left out.", "In such a compound of Mo, HSE06's gap may be too wide as well as too narrow, and the levels' depths err with it.", "The remaining notes are on the crystal's structure and ground state.", "The gap in r²SCAN is typically 20 to 30% too narrow, by our tests."], "caution": "Some of these results are doubtful; see the notes after them.", "structure": {"cell": {"a": 5.737, "c": 5.02}, "sites": [["Li", "1a", 0, 0, 0], ["In", "1b", "1/3", "2/3", 0.0331], ["Mo", "3d", 0.813, 0.187, 0.555], ["O", "1a", 0, 0, 0.3604], ["O", "1c", "2/3", "1/3", 0.8352], ["O", "3d", 0.1587, 0.8413, 0.7795], ["O", "3d", 0.5007, 0.4993, 0.3174]], "relaxed_in": "r²SCAN", "starting_structure": "a calculated one from the Materials Project"}, "values": {"host_band_gap_eV": 2.68, "stable_charges": [2, 1, 0], "further_charges_may_be_stable": true, "transition_levels": [{"charges": "+2/+1", "above_valence_band_eV": 1.86, "below_conduction_band_eV": 0.82}, {"charges": "+1/0", "above_valence_band_eV": null, "below_conduction_band_eV": null}]}, "ground_state": {"method": "r²SCAN", "program": "our DFT code", "energy_above_hull_meV_per_atom": 0, "magnetic_order": "none"}, "notes_on_the_results": {"notes": ["VASP then ran HSE06 on two of the defect's structures and on the perfect cell, with the atoms held. Those are the states that were stable in r²SCAN or might become so, and the hybrid hasn't tested any other charge. The valence-band top is the perfect cell's highest level, moved by r²SCAN's step from its k-point to the true top, and the gap of 2.7 eV is HSE06's by our DFT code.", "As the Fermi level rises through the gap, the defect's charge goes from +2 to +1, then 0. (+2/+1) lies 1.86 eV above the valence-band top and 0.82 eV below the conduction-band bottom. (+1/0) isn't settled: at a charge of 0, a further electron may well be held like the one before it, but this method can't show by how much. It isn't known whether the defect can turn negative.", "Counting from the valence-band top, the study from r²SCAN's energies, in the same gap, has (+2/+1) at 1.81 eV; (+1/0) not settled. That study's energy at a charge of +1 isn't plain r²SCAN's, whose self-interaction tends to spread a carrier. The trapped electron's energy is taken from its orbital, as calculated in the same structure without that carrier. Not all of that study's levels are settled.", "At a charge of +2, it has 4 O at 1.91 to 2.05 Å, where Li had 4 O at 1.81 to 1.93 Å. At a charge of +1, with one unpaired electron and 73% of the atoms' spin on one Mo, it has 4 O at 1.92 to 2.08 Å, where Li had 4 O at 1.81 to 1.93 Å.", "At a charge of +1, HSE06 leaves a force of 1.2 eV/Å, net of any in the perfect cell, on an atom, so that state might gain up to some tenths of an eV by relaxing. With self-interaction taken out, the study in r²SCAN traps an electron 0.87 eV from the conduction-band bottom, at a charge of +1. Methods can differ by half an eV or more on such a carrier, even on one structure."], "on_the_method": {"known_error": "This sort of defect wasn't checked systematically, but donors' levels deeper than 0.1 eV were 0.3 eV from measured ones on average, and anion vacancies' 0.5 eV."}}, "run_times": {"this_property": ["Our DFT code, r²SCAN single point (13 atoms, 80 k-points): 7 s on 4 vCPUs (Intel Xeon).", "Our DFT code, HSE06 single point with band energies (13 atoms, 80 k-points, bands at 2 k-points): 38 s on 16 vCPUs (Intel Xeon).", "Our DFT code, r²SCAN single point with band energies (13 atoms, 150 k-points, bands at 4 k-points): 11 s on 4 vCPUs (Intel Xeon).", "Our DFT code, r²SCAN DFPT Γ-point phonons, permittivity and Born charges with their ground state (13 atoms, 150 k-points, further k-points of its own for the field's response): 49 s on 16 vCPUs (Intel Xeon).", "pydefect, finite-size charge corrections, 16 runs: 2 to 5 s each on 4 vCPUs (AMD EPYC), summing to 43 s.", "Its runs, timed or not, include those on the perfect crystal, and the semilocal search for the defect's structures."]}}